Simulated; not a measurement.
{"formula": "Pd5AuAl3", "space_group": "P6_3/mcm", "property": "optical response and colour of a metal", "method": {"name": "r²SCAN", "program": "dft", "known_error": "In our tests on 21 metals, its reflectance near 633 nm missed the measured one by 4 percentage points in the median, but by 19 to 28 in copper, TiN and AuAl₂, and in an earlier test by 38 in VN."}, "notes": ["The spectrum is that of independent particles, without local fields or spin–orbit coupling. The free electrons' damping isn't calculated, but taken as 0.1 eV. The transitions between bands are smeared by 0.1 eV, and their lifetimes, which would smooth peaks and dips, are left out.", "A reflectance is a flat surface's at normal incidence, and the colour is that of its mirror reflection in daylight. They and ε are means over polarisations. The film is free-standing and has that mean ε, and the sunlight is AM1.5G. The sphere is far smaller than the wavelength, and a value for a range is a mean over photon energy.", "The lowest plasmon is taken as the first energy at which ε₁ rises through zero with an ε₂ under 2, or under 5 if that zero is sharp. The strongest peak of energy loss can lie far higher. Over 8 eV ε₁ often grazes zero, so the plasmon can be many eV wide, and another zero could have counted. Its energy hasn't been tested against measurement."], "values": {"unscreened_plasma_energy_of_free_electrons_eV": 5.51, "least_unscreened_plasma_energy_over_polarisations_eV": 4.95, "polarisation_of_plasmon_and_onset": "across c", "lowest_plasmon_eV": 16.27, "interband_onset_eV": null, "reflectance_percent": {"450 nm": 43, "550 nm": 58, "633 nm": 66, "650 nm": 68}, "permittivity_at_633_nm": {"ε1": -9.2, "ε2": 10}, "interband_ε2": {"0.5 eV": 63, "0.75 eV": 37, "1 eV": 35, "1.25 eV": 31, "1.5 eV": 17, "2 eV": 9.7, "3 eV": 8.3, "5 eV": 5.6}, "plasmonic_quality_−ε1/ε2_at_633_nm": 0.9, "colour_CIELAB": {"L*": 81, "a*": 2, "b*": 14, "C*": 14}, "sunlight_absorbed_by_an_opaque_piece_percent": 32, "daylight_through_a_10_nm_film_percent": 40, "width_of_hyperbolic_range_eV": 0.0, "absorption_of_a_small_sphere_in_water_um2_per_um3": {"400 to 700 nm": 28, "700 to 1350 nm": 3.6}, "mean_interband_ε2_from_800_to_2500_nm": 34}, "structure": {"cell": {"a": 7.477, "c": 5.496}, "sites": [["Pd", "4d", "1/3", "2/3", 0], ["Pd", "6g", 0.3238, 0, 0.25], ["Au", "2b", 0, 0, 0], ["Al", "6g", 0.6491, 0, 0.25]], "relaxed_in": "r²SCAN", "starting_structure": "a calculated one from the Alexandria database"}, "ground_state": {"method": "r²SCAN", "program": "dft", "energy_above_hull_meV_per_atom": 63, "magnetic_order": "none"}, "notes_on_the_results": {"notes": ["The free electrons' plasma energy is 5.51 eV (5.8 across c and 4.9 along c). The plasmon is given for light polarised across c, where the crystal conducts best. That polarisation's ε₁ first rises through zero at 3.39 eV, but with an ε₂ of 7.2 that is too damped to count as a plasmon. The lowest zero that is sharp, or has little loss, is the plasmon at 16.27 eV.", "For light polarised across c, the ε₂ of the transitions between bands is already over 1 at 0.3 eV, the lowest energy that is looked at, so no onset is given. A clear window, in which it stays under 1 just above the plasmon, is looked for only where the plasmon lies under 5 eV.", "At 633 nm, depending on the polarisation, it reflects 67% across c and 65% along c, a contrast of 2 points.", "The absorption of a small sphere of it in water has no strong, clear peak between 0.5 and 5 eV, but rises to 66 μm² per μm³ by 5 eV. The sphere's plasmon needs ε₁ near −3.5 and a small ε₂.", "From 3.99 eV to 4.53 eV, ε₁ is negative for one polarisation and positive for another, and that is the widest of several such stretches. But to count as hyperbolic it has to be larger in size than ε₂ in both, and no such range is 0.05 eV wide. Within that stretch it comes nearest at 4.12 eV, where ε is 0.26 + 6.8i across c and −0.91 + 7.4i along c."]}, "run_times": {"this_property": ["r²SCAN single point with independent-particle optics (18 atoms, 288 k-points, 254 bands, k·p interpolation between the k-points): 5.1 min on 4 vCPUs (Intel Xeon)."]}}